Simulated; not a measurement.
{"formula": "As2S3", "space_group": "P2_1/c", "property": "a U for most anions' p and metals' d shells, and the gap", "method": {"name": "ACBN0, starting from the crystal as relaxed in r²SCAN+rVV10", "program": "Octopus 16.4; Quantum ESPRESSO 7.5", "run_in": "PBEsol+U by ACBN0", "as_run": ["Octopus calculated a U, less its J, for each shell below, from its own orbitals and occupations by ACBN0, self-consistently in PBEsol, without spin or spin–orbit coupling and with no atom moved."], "by_quantity": ["band gap: PBEsol with ACBN0's U's"], "in_general": "ACBN0 gives most anions' p shells and most metals' filled or filling d shells a U, from their Hartree–Fock energy, self-consistently in PBEsol without spin–orbit coupling. Its orbitals aren't orthogonalised, which can change gaps by 1 eV. A magnet starts from its ground state's order, and its orbitals' states aren't searched. On 67 crystals, four magnetic, our tests missed measured gaps by 0.5 eV on average, and by up to 2.4. Octopus calculates the U's and the bands, and Quantum ESPRESSO checks the gap with the same U's. Our own scripts read the gaps from them."}, "notes": ["Octopus calculated a U, less its J, for each shell below, from its own orbitals and occupations by ACBN0, self-consistently in PBEsol, without spin or spin–orbit coupling and with no atom moved.", "The band edges were sought on the k-mesh, and at the ground state's own edges and nearest valleys."], "values": {"band_gap_by_ACBN0_in_eV": 2.09, "mean_U_of_the_most_electronegative_anion's_p_shell_by_ACBN0_in_eV": 3.1}, "structure": {"cell": {"a": 4.28, "b": 9.634, "c": 12.196, "beta": 110.06}, "sites": [["As", "4e", 0.0988, 0.3074, 0.2342], ["As", "4e", 0.3759, 0.179, 0.0129], ["S", "4e", 0.0572, 0.706, 0.1224], ["S", "4e", 0.1669, 0.1027, 0.1516], ["S", "4e", 0.3868, 0.6222, 0.9006]], "relaxed_in": "r²SCAN+rVV10", "starting_structure": "a measured one from the Crystallography Open Database"}, "notes_on_the_results": {"notes": ["Hubbard U: As1 4p 0.90, As2 4p 0.91, S1 3p 3.10, S2 3p 3.17 and S3 3p 3.08 eV. No other shell gets one. A state counts towards a U by its share on that shell, so the U is smaller, often by half, where the shell's band mixes with another.", "Band gap: those U's give 2.09 eV (Quantum ESPRESSO, which checks it, gives 2.10 eV). It is indirect, and the least direct one is 2.32 eV. In plain PBEsol, on the same structure, the gap is 1.73 eV."]}, "run_times": {"this_calculation": ["Octopus, PBEsol ACBN0 self-consistent DFT+U ground state with a second run without U (20 atoms, 16 k-points, 26×58×68 real-space grid): 50 min on 16 vCPUs (AMD EPYC)."]}}